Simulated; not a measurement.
{"formula": "NpNiAsN", "space_group": "P4/nmm", "property": "electric field gradients and quadrupole couplings", "method": {"name": "r²SCAN", "program": "our DFT code", "known_error": "In our tests on 74 crystals, none a known magnet or with a U, 83 quadrupole couplings lay typically 10% from the measured ones, but small ones can be far off, and in four salts with nearly degenerate d orbitals Fe's Mössbauer splittings were mostly 1.6 to 3 times too large."}, "notes": ["The gradients are for atoms at rest. Vzz is the tensor's principal value of largest size. A coupling is the size of eQVzz/h, for the isotope's tabulated quadrupole moment Q (Stone, IAEA, INDC(NDS)-0833, 2021).", "Spin–orbit coupling is left out, which can move the gradients at and beside Np. In our tests it moved some heavy elements' by next to nothing, and Bi's in Bi₂Se₃ by over half.", "The gradient at Ni is less sure than the known error says. In our repeats of gradients over 0.3 × 10²¹ V/m² that passed our other checks, our DFT code's and VASP's sizes differed by over a quarter at 17 of 48 sites of Ni and 12 of 44 of Ir, against 4% of all others.", "The gradients are those of the magnetic state, whose order, uneven filling of the orbitals or slight distortion can give a site a gradient or an asymmetry that the structure's symmetry forbids. Where it makes a site's atoms differ, the largest is given. An NQR line leaves out the hyperfine field of that order, which would split it.", "The remaining notes are on the crystal's structure and ground state.", "A partly filled 5f shell has several states in r²SCAN, and a calculation can end in one that is up to 0.1 eV per atom above the lowest, with another gap and another ranking of the magnetic orders. In our tests, r²SCAN's volumes for metals with moments on uranium, plutonium or americium ran from 6% too small to 15% too large.", "The ground state's moments on neptunium are the spins alone, without the orbital moments that spin–orbit coupling brings. The real moments on neptunium, and their order, may be quite different, and in many such metals they vanish.", "DFT can miss strong correlation in the 5f bands of neptunium, so the real states at the Fermi level may be quite different.", "r²SCAN can give a metal moments that are too large, or that the real one lacks, and can choose the wrong order."], "caution": "Some of these results are doubtful; see the notes after them.", "structure": {"origin_choice": 2, "cell": {"a": 3.948, "c": 7.96}, "sites": [["Np", "2c", 0.25, 0.25, 0.3637], ["Ni", "2a", 0.75, 0.25, 0], ["As", "2c", 0.25, 0.25, 0.847], ["N", "2b", 0.75, 0.25, 0.5]], "relaxed_in": "r²SCAN", "starting_structure": "a calculated one from the Alexandria database"}, "values": {"sites": {"Np": {"Vzz_1e21_V_per_m2": null}, "Ni": {"Vzz_1e21_V_per_m2": 1.68, "asymmetry": 0.0, "isotope": "61Ni", "quadrupole_coupling_size_MHz": 6.56, "highest_NQR_line_MHz": 3.28}, "As": {"Vzz_1e21_V_per_m2": 3.65, "asymmetry": 0.0, "Vzz_axis": "along c", "isotope": "75As", "quadrupole_coupling_size_MHz": 27.5, "highest_NQR_line_MHz": 13.7}, "N": {"Vzz_1e21_V_per_m2": 1.2, "asymmetry": 0.0, "isotope": "14N", "quadrupole_coupling_size_MHz": 0.593, "highest_NQR_line_MHz": 0.445}}}, "ground_state": {"method": "r²SCAN", "program": "our DFT code", "energy_above_hull_meV_per_atom": 0, "magnetic_order": "antiferromagnetic"}, "notes_on_the_results": {"notes": ["In 10²¹ V/m², Vzz comes out as +34.3 (asymmetry 0.00) at Np. That isn't given as a value, since the f shell may be partly filled, and this calculation can't be relied on for which of its orbitals are filled.", "By Löwdin's projections, As's p orbital along the axis of Vzz holds 1.20 electrons, and the two across it 1.27 each on average. These counts move charge from anions to cations, so they compare only between sites with like neighbours, and to about 0.03 electron. In our tests an imbalance of under 0.2 electron followed the gradient poorly.", "At Ni and N, a coarser mesh of k-points may change the gradient by up to a quarter, or by 0.04 × 10²¹ V/m² where it is small."]}, "run_times": {"this_property": ["Our DFT code, r²SCAN single point with electric field gradients, 2 runs (16 atoms, spin-polarised): 3.2 min (392 k-points) and 4.2 min (768 k-points) on 16 vCPUs (Intel Xeon).", "Our DFT code, r²SCAN single point (16 atoms, 392 k-points, spin-polarised): 2.6 min on 16 vCPUs (Intel Xeon).", "Together these used 2.7 vCPU-hours."]}}